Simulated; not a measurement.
{"formula": "RbAg2Hg2F7", "space_group": "Immm", "property": "spin–orbit splittings at the band edges", "method": {"name": "r²SCAN with spin–orbit coupling", "program": "dft", "known_error": "In our tests on 11 semiconductors with no atom heavier than tellurium, r²SCAN's split-off energies were typically 5% under the measured ones (in Carrier and Wei, arXiv:cond-mat/0403409), while its gaps are usually too narrow, and its spin splittings have had only one test against measurement (Sakano et al., arXiv:1205.3005)."}, "notes": ["The bands, and so the gap, were made self-consistent with spin–orbit coupling, with no atom moved.", "The crystal has an inversion, which with time reversal keeps every level twofold, so no band's spins are split.", "Coordinates of k are in the reciprocal axes of the conventional cell.", "The remaining notes are on the crystal's structure and ground state.", "r²SCAN puts Cu's and Ag's filled d levels too high, so such a compound's gap is typically 1 to 2 eV too narrow, and can close."], "structure": {"cell": {"a": 4.469, "b": 4.785, "c": 19.537}, "sites": [["Rb", "2a", 0, 0, 0], ["Ag", "4j", 0.5, 0, 0.2257], ["Hg", "4i", 0, 0, 0.3853], ["F", "2c", 0.5, 0.5, 0], ["F", "4i", 0, 0, 0.2652], ["F", "4j", 0.5, 0, 0.1017], ["F", "4j", 0.5, 0, 0.3793]], "relaxed_in": "r²SCAN", "starting_structure": "a calculated one from the Alexandria database"}, "values": {"r²SCAN_gap_without_the_coupling_eV": 0.11, "r²SCAN_gap_with_the_coupling_eV": 0.09, "valence_top_at": "zone-boundary point k = (0.5, 0.5, 0)", "conduction_bottom_at": "Γ", "valence_spin_splitting_meV": 0, "valence_spin_splitting_coefficient_α_eV_Å": 0, "conduction_spin_splitting_meV": 0, "conduction_spin_splitting_coefficient_α_eV_Å": 0}, "ground_state": {"method": "r²SCAN", "program": "dft", "energy_above_hull_meV_per_atom": 55, "magnetic_order": "none"}, "notes_on_the_results": {"notes": ["Without the coupling, neither edge is a threefold level that lies clear of the other bands, so no split-off energy is given."]}, "run_times": {"this_property": ["r²SCAN+SOC single point with band energies (12 atoms, 64 k-points, with a search for the band edges over many further k-points): 18 s on 16 vCPUs (Intel Xeon)."]}}